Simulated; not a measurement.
{"formula": "C28H20Cl2F10P2Pt", "space_group": "P-1", "property": "Bader charges", "method": {"name": "r²SCAN+rVV10, with Bader's analysis of the density", "program": "our DFT code", "known_error": "In our tests on over 100 crystals, our DFT code's and VASP's mean charges of an element differed by 0.01 e in the median, and by about 0.3 e at most, in perchlorates, where our DFT code's match a calculation with all the electrons."}, "notes": ["Sites are numbered by element in the order of the structure's list, and are given only where an element's atoms differ by 0.05 e or more.", "A Bader charge is not an oxidation state: in a salt it's usually smaller, and in an alloy it also counts how the atoms share the space.", "Our own script averages the atoms' charges, and gives any maximum of the density on a bond between two like atoms of a non-metal or metalloid to those atoms.", "The values leave out spin–orbit coupling.", "The remaining notes are on the crystal's structure and ground state.", "In a crystal of molecules, the gap in r²SCAN+rVV10 was typically 35 to 45% narrower than by G₀W₀ in our tests.", "With spin–orbit coupling a gap in r²SCAN+rVV10 is usually too narrow, so it needn't be nearer the real one than the gap without."], "caution": "The crystal's structure or ground state is in some doubt; see the notes after the results.", "structure": {"cell": {"a": 7.796, "b": 9.72, "c": 10.785, "alpha": 105.14, "beta": 104.96, "gamma": 110.27}, "sites": [["Pt", "1a", 0, 0, 0], ["C", "2i", 0.0836, 0.2671, 0.4858], ["C", "2i", 0.0863, 0.1858, 0.3602], ["C", "2i", 0.1901, 0.2625, 0.6087], ["C", "2i", 0.1982, 0.1002, 0.3577], ["C", "2i", 0.1765, 0.7417, 0.2626], ["C", "2i", 0.1749, 0.5934, 0.2368], ["C", "2i", 0.22, 0.8214, 0.1759], ["C", "2i", 0.2199, 0.5253, 0.1269], ["C", "2i", 0.299, 0.1758, 0.6065], ["C", "2i", 0.2634, 0.752, 0.0645], ["C", "2i", 0.3044, 0.0961, 0.4817], ["C", "2i", 0.2663, 0.6056, 0.0419], ["C", "2i", 0.4158, 0.6835, 0.6889], ["C", "2i", 0.4971, 0.1325, 0.2456], ["P", "2i", 0.2195, 0.0124, 0.1965], ["H", "2i", 0.0016, 0.1875, 0.2639], ["H", "2i", 0.0021, 0.6658, 0.5125], ["H", "2i", 0.1888, 0.3261, 0.707], ["H", "2i", 0.1425, 0.7942, 0.3488], ["H", "2i", 0.1384, 0.5308, 0.3031], ["H", "2i", 0.2162, 0.4089, 0.1053], ["H", "2i", 0.2944, 0.8116, 0.9954], ["H", "2i", 0.3019, 0.5531, 0.9562], ["H", "2i", 0.3803, 0.1712, 0.7021], ["H", "2i", 0.3931, 0.032, 0.4814], ["Cl", "2i", 0.2326, 0.154, 0.9334], ["F", "2i", 0.2432, 0.6193, 0.7041], ["F", "2i", 0.4632, 0.3692, 0.2512], ["F", "2i", 0.3982, 0.9071, 0.6591], ["F", "2i", 0.3792, 0.6328, 0.5531], ["F", "2i", 0.4591, 0.9069, 0.8677]], "relaxed_in": "r²SCAN+rVV10", "starting_structure": "a measured one from the Crystallography Open Database"}, "values": {"mean_charges_e": {"Pt": 0.24, "C": 0.08, "P": 1.88, "H": 0.07, "Cl": -0.49, "F": -0.67}, "charges_of_unlike_sites_e": {"C1": -0.02, "C2": -0.01, "C3": -0.03, "C4": -0.7, "C5": -0.03, "C6": -0.02, "C7": -0.68, "C8": -0.02, "C9": 0.0, "C10": -0.03, "C11": -0.02, "C12": -0.02, "C13": 1.94, "C14": 0.81}, "mean_basin_volumes_Å3": {"Pt": 24.3, "C": 10.4, "P": 9.7, "H": 6.5, "Cl": 30.6, "F": 14.5}}, "ground_state": {"method": "r²SCAN+rVV10", "program": "our DFT code", "energy_above_hull_meV_per_atom": 263, "magnetic_order": "none"}, "notes_on_the_results": {"notes": ["The remaining notes are on the crystal's structure and ground state.", "The crystal's relaxation moved far from the starting structure.", "Its volume ends 9% smaller than in the measured structure from which it began. The calculation leaves out thermal and zero-point expansion."]}, "run_times": {"this_property": ["Our DFT code, r²SCAN+rVV10 single point with Bader charges (63 atoms, 60 k-points): 49 s on 16 vCPUs (Intel Xeon)."]}}